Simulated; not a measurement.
{"formula": "Ba3Fe2O8", "space_group": "C2/m", "property": "barrier to an ion's migration", "of": {"ion": "Ba", "charge": 2, "mechanism": "interstitial", "path": "the easiest"}, "method": {"name": "a search for hops in the learned potential PET-OMat, which gave no path to be calculated in r²SCAN+U (U = 2.5 eV on Fe)", "program": "UPET 0.3.1 and ASE 3.30", "known_error": "For insulators' own interstitials we have compared only four barriers with measurements, and plain r²SCAN was 0.2 to 0.4 eV too low for F in three fluorites, and 0.06 for Ag in AgBr; none of those tests was on a magnet."}, "notes": ["Within one search, any second potential only recalculates the energies, with no atom moved, and its figures aren't given here.", "The remaining notes are on the crystal's structure and ground state.", "In our tests on oxides, the gap in r²SCAN with a U missed measured ones by 0.5 eV on average, and was about as often too wide as too narrow.", "r²SCAN+U can choose the wrong magnetic order, or give one to a crystal that really has none.", "With a U, an order of the d orbitals can distort a crystal far more than it really does."], "structure": {"cell": {"a": 9.848, "b": 5.722, "c": 7.851, "beta": 113.52}, "sites": [["Ba", "2a", 0, 0, 0], ["Ba", "4i", 0.2068, 0, 0.6219], ["Fe", "4i", 0.4074, 0, 0.2189], ["O", "4i", 0.2673, 0, 0.295], ["O", "4i", 0.3089, 0, 0.9842], ["O", "8j", 0.0257, 0.2681, 0.3084]], "relaxed_in": "r²SCAN+U (U = 2.5 eV on Fe)", "starting_structure": "a guess, made by putting other elements into another crystal's structure, and relaxing or resizing it with learned potentials"}, "values": {"barrier_eV": null}, "ground_state": {"method": "r²SCAN+U", "program": "dft", "energy_above_hull_meV_per_atom": 106, "magnetic_order": "antiferromagnetic"}, "notes_on_the_results": {"notes": ["No barrier is given, since in the learned potential PET-OMat the atoms round the interstitial rearrange too far for it to be followed from site to site, which can be a sign that the crystal itself is unstable. That rests on structures that the potential relaxed and DFT didn't.", "The remaining notes are on the crystal's structure and ground state.", "The crystal's relaxation began in space group R-3m with 13 atoms in the primitive cell, and didn't keep that symmetry."]}, "run_times": {"this_property": ["The learned potential PET-OMat, relaxations and nudged elastic bands for an interstitial's hops, unfinished (53 atoms): 81 s on 16 vCPUs (AMD EPYC)."]}}